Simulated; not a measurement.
{"material": "ZrO2 with Lu on 6.25% of the cation sites and Nb on 6.25% of the cation sites, stress-free", "series": ["Fluorite oxides with 2 Lu on cation sites and 2 Nb on cation sites, in a cell of 32 formula units, stress-free: the host changes", "ZrO2 with 2 X on cation sites and 2 Nb on cation sites, in a cell of 32 formula units, stress-free: the element X changes", "ZrO2 with n Lu on cation sites and n Nb on cation sites, in a cell of 32 formula units, stress-free: the number n changes"], "method": "Plane-wave PAW DFT in our DFT code, with static nuclei, in a neutral periodic cell of 32 formula units, Zr28Lu2Nb2O64. Structures were searched with the learned potential PET-MAD, which also proposed the steps, and relaxed on r²SCAN+rVV10's forces at the k-point (¼, ¼, ¼). Values in r²SCAN, PBEsol and LDA are each relaxed again in that functional, on its own lattice, and HSE06's are single points on the r²SCAN+rVV10 structures. Energies, gaps and charges are taken on four k-points that include Γ, after a search for lower electronic states, which also tries spin in the main method, and in the others if the gap is narrow. A gap is between the last filled and the first empty level there, a defect's included. The smooth cutoff is centred at 570 eV, or 510 eV in HSE06. The cell's edges are free and its angles held, but for the monoclinic phase's own. The polar phase's long axis is a, its polar and spacer layers alternate along b, and its polar axis is c. Space groups are those of the pure oxides. Each phase was tested for a plateau by relaxing its atoms further, towards 0.001 eV/Å, and then its cell if they moved, and any fall of over 0.5 meV per formula unit was kept. The cations are in one fixed quasi-random arrangement. Coordinations are Hoppe's effective ones, with their weighted bond lengths. The search for the tetragonal phase leans against forms in which Hf and Zr lose their eighth bond, and of two searches for a sevenfold phase, one that keeps it whole is preferred to one that half collapses. Two cells' levels are lined up by the mean electrostatic potential at their O atoms. There is no vibrational, surface or interface energy.", "known_errors": ["The checks against measurements give mean differences, for r²SCAN+rVV10 unless another method is named. Our marks were set beforehand. A value's is in brackets, and changes between compositions or stresses have to be within 50% of their size, with 80% going the right way.", "The polar phase's lattice constants, against measured ones of HfO2 with Ce, Y or Zr and of ZrO2: 0.6% off on 16 values (mark 1%). This met our marks.", "The HSE06 gap, against a film of Hf0.5Zr0.5O2: 6% too high on 1 value (mark 10%). This met our marks.", "The tetragonal phase's energy over the monoclinic's at 0 K, against the heats of that change in hot HfO2 and ZrO2: 28% too high on 2 values (mark 30%); the change is 98% off. This missed our marks.", "Whether the dopants with which one lab found a high remanent polarisation (Y, La, Sr, Ba, Nd, Sm and Er) favour polar over monoclinic HfO2, at 6.25%, more than those with a low one (Al, Ga, In, Mg, Co and Ni): 42 of 42 pairs go the right way. This met our marks. The order within either group wasn't tested.", "Which way HfO2's phases move with more Y, Sr, Ba, Mg or Ce, against experiment: 5 of 6 go the right way. This met our marks. The wrong one is Mg's.", "Other dopants weren't checked, nor the effects of vacancies or strain.", "VASP's r²SCAN+rVV10 differs by 6% on 23 energies (of 36 meV per formula unit on average).", "In undoped crystals, on 33 energies (of 47 meV per formula unit on average), the differences from the RPA are 6% for r²SCAN+rVV10, 33% for r²SCAN, 13% for PBEsol, 35% for LDA and 50% for HSE06.", "A doped cell's stress-free phases are searched twice, the second time harder. So a lower form may remain.", "Another quasi-random arrangement of the dopants changed 84 energies between phases by 24% on average, and 28 meV per formula unit at most."], "energy_over_the_polar_phase_meV_per_formula_unit": {"monoclinic (P2₁/c)": {"r²SCAN+rVV10": -30.4, "r²SCAN": -46.1, "PBEsol": -48.9, "LDA": -36.3, "HSE06": -56.8, "methods_agree_on_the_sign": "yes"}, "antipolar orthorhombic (Pbca)": {"r²SCAN+rVV10": -13.1, "r²SCAN": -8.9, "PBEsol": -10.5, "LDA": -12.7, "HSE06": -6.1, "methods_agree_on_the_sign": "yes"}, "tetragonal (P4₂/nmc)": {"r²SCAN+rVV10": 17.3, "r²SCAN": 19.9, "PBEsol": 18.3, "LDA": 5.1, "HSE06": 19.7, "methods_agree_on_the_sign": "yes"}}, "lowest_of_these": {"r²SCAN+rVV10": "monoclinic", "r²SCAN": "monoclinic", "PBEsol": "monoclinic", "LDA": "monoclinic", "HSE06": "monoclinic"}, "r²SCAN+rVV10_over_the_polar_phase_in_two_other_quasi_random_arrangements_searched_once_meV_per_formula_unit": [{"monoclinic": -34.2, "antipolar": -13.6, "tetragonal": 10.3}, {"monoclinic": -30.7, "antipolar": -13.9, "tetragonal": 27.8}], "changes": {"from": "ZrO2, stress-free", "the monoclinic (P2₁/c) phase's energy over the polar phase's, in meV per formula unit": {"r²SCAN+rVV10": 3.8, "r²SCAN": 4.3, "PBEsol": 3.8, "LDA": 3.2, "HSE06": 5.9, "methods_agree_on_the_sign": "yes"}, "the antipolar orthorhombic (Pbca) phase's energy over the polar phase's, in meV per formula unit": {"r²SCAN+rVV10": 0.7, "r²SCAN": 1.1, "PBEsol": 0.7, "LDA": 0.5, "HSE06": 1.3, "methods_agree_on_the_sign": "too close to tell"}, "the tetragonal (P4₂/nmc) phase's energy over the polar phase's, in meV per formula unit": {"r²SCAN+rVV10": -9.5, "r²SCAN": -10.5, "PBEsol": -7.7, "LDA": -5.0, "HSE06": -12.0, "methods_agree_on_the_sign": "yes"}, "the polar phase's gap, in eV": {"r²SCAN+rVV10": -0.82, "r²SCAN": -0.81, "PBEsol": -0.71, "LDA": -0.73, "HSE06": -0.83, "methods_agree_on_the_sign": "yes"}, "the polar phase's last filled and first empty levels, in eV": {"HSE06": [0.04, -0.79]}}, "phases": {"polar orthorhombic (Pca2₁)": {"search": "PET-MAD relaxed 51 starts, of which 51 kept this phase, and r²SCAN+rVV10 refined 2.", "r²SCAN+rVV10": {"a_b_c_A": [5.27, 5.06, 5.084], "volume_per_cation_site_A3": 33.9, "by_element": {"Lu": {"coordination": 6.8, "bond_A": 2.229, "bader_charge_e": 2.22}, "Zr": {"coordination": 6.7, "bond_A": 2.145, "bader_charge_e": 2.69}, "Nb": {"coordination": 6.4, "bond_A": 2.043, "bader_charge_e": 2.88}, "O": {"coordination": 3.4, "bond_A": 2.139, "bader_charge_e": -1.34}}, "mean_anion_shifts_from_fluorite_A": {"tetragonal_along_a": 0.358, "polar_along_c": 0.287, "antipolar_along_c": 0.278}, "rms_shift_from_the_pure_phase_A": 0.06}, "r²SCAN": {"a_b_c_A": [5.287, 5.072, 5.099]}, "PBEsol": {"a_b_c_A": [5.257, 5.051, 5.073]}, "LDA": {"a_b_c_A": [5.212, 5.015, 5.032]}, "gap_eV": {"r²SCAN+rVV10": 3.58, "r²SCAN": 3.59, "PBEsol": 3.16, "LDA": 3.17, "HSE06": 4.69}}, "monoclinic (P2₁/c)": {"search": "PET-MAD relaxed 51 starts, of which 51 kept this phase, and r²SCAN+rVV10 refined 2.", "r²SCAN+rVV10": {"a_b_c_A": [5.285, 5.124, 5.232], "angles_deg": [90.0, 90.0, 99.1], "volume_per_cation_site_A3": 34.98, "by_element": {"Lu": {"coordination": 6.8, "bond_A": 2.221, "bader_charge_e": 2.21}, "Zr": {"coordination": 6.7, "bond_A": 2.141, "bader_charge_e": 2.68}, "Nb": {"coordination": 6.5, "bond_A": 2.045, "bader_charge_e": 2.88}, "O": {"coordination": 3.4, "bond_A": 2.138, "bader_charge_e": -1.33}}}, "r²SCAN": {"a_b_c_A": [5.33, 5.151, 5.224], "angles_deg": [90.0, 90.0, 99.4]}, "PBEsol": {"a_b_c_A": [5.294, 5.126, 5.21], "angles_deg": [90.0, 90.0, 99.6]}, "LDA": {"a_b_c_A": [5.236, 5.082, 5.181], "angles_deg": [90.0, 90.0, 99.5]}, "gap_eV": {"r²SCAN+rVV10": 3.52, "r²SCAN": 3.49, "PBEsol": 3.06, "LDA": 3.1, "HSE06": 4.6}, "last_filled_and_first_empty_levels'_shifts_from_the_polar_phase_eV": {"HSE06": [-0.01, -0.1]}}, "antipolar orthorhombic (Pbca)": {"search": "PET-MAD relaxed 51 starts, of which 51 kept this phase, and r²SCAN+rVV10 refined 2.", "r²SCAN+rVV10": {"a_b_c_A": [5.257, 5.031, 5.085], "volume_per_cation_site_A3": 33.62, "by_element": {"Lu": {"coordination": 6.9, "bond_A": 2.233, "bader_charge_e": 2.22}, "Zr": {"coordination": 6.8, "bond_A": 2.148, "bader_charge_e": 2.69}, "Nb": {"coordination": 6.7, "bond_A": 2.053, "bader_charge_e": 2.88}, "O": {"coordination": 3.4, "bond_A": 2.142, "bader_charge_e": -1.34}}}, "r²SCAN": {"a_b_c_A": [5.267, 5.044, 5.099]}, "PBEsol": {"a_b_c_A": [5.246, 5.021, 5.073]}, "LDA": {"a_b_c_A": [5.208, 4.985, 5.032]}, "gap_eV": {"r²SCAN+rVV10": 3.59, "r²SCAN": 3.59, "PBEsol": 3.17, "LDA": 3.18, "HSE06": 4.72}, "last_filled_and_first_empty_levels'_shifts_from_the_polar_phase_eV": {"HSE06": [-0.13, -0.1]}}, "tetragonal (P4₂/nmc)": {"search": "PET-MAD relaxed 51 starts, of which 51 kept this phase, and r²SCAN+rVV10 refined 2.", "r²SCAN+rVV10": {"a_b_c_A": [5.199, 5.094, 5.082], "volume_per_cation_site_A3": 33.65, "by_element": {"Lu": {"coordination": 7.6, "bond_A": 2.275, "bader_charge_e": 2.24}, "Zr": {"coordination": 6.7, "bond_A": 2.153, "bader_charge_e": 2.7}, "Nb": {"coordination": 4.4, "bond_A": 1.929, "bader_charge_e": 2.84}, "O": {"coordination": 3.2, "bond_A": 2.144, "bader_charge_e": -1.34}}, "rms_shift_from_the_pure_phase_A": 0.11, "share_of_Hf_and_Zr_with_eight_bonds_of_those_that_vacancies_allow": 1}, "r²SCAN": {"a_b_c_A": [5.228, 5.104, 5.094]}, "PBEsol": {"a_b_c_A": [5.176, 5.084, 5.07]}, "LDA": {"a_b_c_A": [5.102, 5.05, 5.031]}, "gap_eV": {"r²SCAN+rVV10": 3.57, "r²SCAN": 3.64, "PBEsol": 3.16, "LDA": 3.04, "HSE06": 4.81}, "last_filled_and_first_empty_levels'_shifts_from_the_polar_phase_eV": {"HSE06": [-0.12, 0.0]}}, "non-polar orthorhombic (Pbcn)": {"search": "PET-MAD relaxed 51 starts, of which 51 kept this phase, and r²SCAN+rVV10 refined 2.", "not_found": "In r²SCAN+rVV10 it relaxed to a structure nearer to the tetragonal phase. It ended 0.11 Å rms from the pure tetragonal phase, with 0 atoms over 0.7 Å from its sites, and 7% of the way to the monoclinic phase. That end lies at +17.3 meV per formula unit from the polar phase."}}, "r²SCAN+rVV10_structure_of_the_polar_phase": {"cell_A": [[10.541, 0.0, 0.0], [0.0, 10.12, 0.0], [0.0, 0.0, 10.168]], "fractional_positions": {"Lu": "0.0143 0.0089 0.0012; 0.5151 0.5056 0.5004", "Zr": "0.0163 0.0086 0.5000; 0.9844 0.2416 0.2509; 0.9863 0.2406 0.7497; 0.0143 0.5082 0.0009; 0.0148 0.5083 0.4995; 0.9842 0.7429 0.2523; 0.9824 0.7416 0.7512; 0.2343 0.0090 0.2480; 0.2341 0.0088 0.7502; 0.2635 0.2399 0.9965; 0.2668 0.2403 0.4977; 0.2343 0.5077 0.7515; 0.2670 0.7434 0.9978; 0.2640 0.7420 0.5013; 0.5152 0.0089 0.0013; 0.5142 0.0071 0.4973; 0.4868 0.2425 0.2530; 0.4849 0.2401 0.7500; 0.5150 0.5081 0.9991; 0.4859 0.7406 0.2497; 0.7357 0.0101 0.2496; 0.7377 0.0087 0.7535; 0.7657 0.2430 0.0016; 0.7658 0.2415 0.5017; 0.7342 0.5105 0.2498; 0.7334 0.5077 0.7493; 0.7671 0.7430 0.9991; 0.7640 0.7409 0.4993", "Nb": "0.2339 0.5095 0.2490; 0.4844 0.7403 0.7473", "O": "0.1359 0.1508 0.1290; 0.1175 0.1436 0.3758; 0.1343 0.1427 0.6243; 0.1229 0.1496 0.8719; 0.0694 0.4168 0.1880; 0.1874 0.4127 0.4214; 0.0685 0.4087 0.6781; 0.1844 0.4121 0.9318; 0.1420 0.6396 0.1299; 0.1158 0.6427 0.3750; 0.1354 0.6418 0.6258; 0.1148 0.6434 0.8776; 0.0709 0.9069 0.1879; 0.1858 0.9095 0.4324; 0.0689 0.9071 0.6788; 0.1890 0.9075 0.9265; 0.3836 0.1145 0.1256; 0.3669 0.0990 0.3751; 0.3841 0.1041 0.6253; 0.3678 0.1038 0.8761; 0.3122 0.3543 0.1846; 0.4317 0.3289 0.4286; 0.3180 0.3425 0.6772; 0.4315 0.3404 0.9309; 0.3821 0.6030 0.1276; 0.3559 0.6050 0.3703; 0.3867 0.6144 0.6320; 0.3678 0.6083 0.8744; 0.3223 0.8449 0.1726; 0.4344 0.8354 0.4313; 0.3216 0.8377 0.6851; 0.4397 0.8365 0.9217; 0.6338 0.1444 0.1259; 0.6160 0.1422 0.3753; 0.6341 0.1364 0.6264; 0.6144 0.1445 0.8770; 0.5656 0.4096 0.1796; 0.6885 0.4053 0.4251; 0.5705 0.4053 0.6873; 0.6841 0.4137 0.9335; 0.6326 0.6438 0.1223; 0.6199 0.6483 0.3723; 0.6314 0.6500 0.6306; 0.6104 0.6484 0.8712; 0.5665 0.9103 0.1815; 0.6833 0.9112 0.4336; 0.5617 0.8987 0.6859; 0.6843 0.9133 0.9340; 0.8796 0.1107 0.1300; 0.8669 0.1065 0.3772; 0.8862 0.1046 0.6267; 0.8625 0.1118 0.8734; 0.8210 0.3458 0.1785; 0.9375 0.3378 0.4331; 0.8181 0.3402 0.6804; 0.9368 0.3398 0.9322; 0.8864 0.6097 0.1253; 0.8669 0.6046 0.3758; 0.8827 0.6057 0.6249; 0.8639 0.6017 0.8758; 0.8171 0.8415 0.1801; 0.9330 0.8393 0.4315; 0.8151 0.8412 0.6799; 0.9296 0.8341 0.9249"}}, "run_times": ["one phase's search with PET-MAD, and its r²SCAN+rVV10 relaxations in our DFT code, 20 runs (96 atoms): 92 to 320 s each on 8 vCPUs (AMD EPYC).", "tighter r²SCAN+rVV10 relaxations of the phases in our DFT code, 12 runs (96 atoms): 52 to 149 s each on 8 vCPUs (AMD EPYC, Intel Xeon).", "r²SCAN+rVV10 single points in our DFT code, with a search for lower electronic states and Bader charges (96 atoms): 825 s on 16 vCPUs (AMD EPYC).", "the phases, bands and saddle relaxed again in r²SCAN, in our DFT code, with steps from PET-MAD (96 atoms): 1,642 s on 8 vCPUs (AMD EPYC).", "tighter r²SCAN relaxations of the phases in our DFT code (96 atoms): 180 s on 8 vCPUs (AMD EPYC).", "r²SCAN single points in our DFT code, with a search for lower electronic states (96 atoms): 337 s on 16 vCPUs (AMD EPYC).", "the phases, bands and saddle relaxed again in PBEsol, in our DFT code, with steps from PET-MAD (96 atoms): 1,286 s on 8 vCPUs (AMD EPYC).", "tighter PBEsol relaxations of the phases in our DFT code (96 atoms): 129 s on 8 vCPUs (AMD EPYC).", "PBEsol single points in our DFT code, with a search for lower electronic states (96 atoms): 86 s on 16 vCPUs (Intel Xeon).", "the phases, bands and saddle relaxed again in LDA, in our DFT code, with steps from PET-MAD (96 atoms): 1,721 s on 8 vCPUs (AMD EPYC).", "tighter LDA relaxations of the phases in our DFT code (96 atoms): 229 s on 8 vCPUs (Intel Xeon).", "LDA single points in our DFT code, with a search for lower electronic states (96 atoms): 102 s on 16 vCPUs (AMD EPYC).", "HSE06 single points in our DFT code, with a search for lower electronic states (96 atoms): 59 s on one H200.", "r²SCAN+rVV10 single points in our DFT code, with a search for lower electronic states, 3 runs (96 atoms): 92 to 155 s each on 16 vCPUs (AMD EPYC, Intel Xeon).", "HSE06 single points in our DFT code, with a search for lower electronic states (96 atoms): 66 s on one H100."]}